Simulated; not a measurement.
{"formula": "SrCoO3", "space_group": "Cmc2_1", "property": "plasma frequency and Fermi velocity", "method": {"name": "r²SCAN+U (U = 2.3 eV on Co)", "program": "The DFT code and BoltzTraP2 26.3.1", "known_error": "In our tests on 28 metals, its plasma frequencies missed the measured ones by 13% in the median and were mostly too high, most of all in the magnets Fe and FeSn, at 1.7 and 2.6 times the measured."}, "notes": ["BoltzTraP2 interpolated the bands from 161 irreducible k-points. The sums over the Fermi surface are at 300 K, without spin–orbit coupling. The plasma frequency is Drude's, unscreened. All electrons are taken to have one mean free path λ, which isn't calculated. Correlations that make electrons heavier are left out.", "These figures depend on the U, and this method can leave a real Mott insulator metallic.", "These are the figures of the magnetic order that is given, and can change much with that order.", "The remaining notes are on the crystal's structure and ground state.", "A real form can lie above another if it is made at high pressure or temperature. DFT can also misrank two forms, as r²SCAN puts rutile above anatase, and hcp Co above bcc.", "r²SCAN+U can choose the wrong magnetic order, or give one to a crystal that really has none.", "With a U, an order of the d orbitals can distort a crystal far more than it really does."], "caution": "The crystal's structure or ground state is in some doubt; see the notes after the results.", "structure": {"cell": {"a": 7.646, "b": 10.923, "c": 5.463}, "sites": [["Sr", "8b", 0.2455, 0.1255, 0], ["Co", "4a", 0, 0.1246, 0.4972], ["Co", "4a", 0, 0.3752, 0.001], ["O", "4a", 0, 0.0038, 0.7591], ["O", "4a", 0, 0.2518, 0.2488], ["O", "4a", 0, 0.2621, 0.7645], ["O", "4a", 0, 0.496, 0.2242], ["O", "8b", 0.2333, 0.1268, 0.5047]], "relaxed_in": "r²SCAN+U (U = 2.3 eV on Co)", "starting_structure": "a calculated one from the Materials Project"}, "values": {"plasma_frequency_eV": 1.58, "rms_fermi_velocity_1e5_m_per_s": 3.43, "resistivity_times_mean_free_path_1e-16_ohm_m2": 78.2, "lowest_plasma_frequency_eV": 1.08, "highest_plasma_frequency_eV": 1.88, "resistivity_times_mean_free_path_along_best_axis_1e-16_ohm_m2": 59.1, "resistivity_times_mean_free_path_along_worst_axis_1e-16_ohm_m2": 121, "spin_polarisation_of_current_percent": 99}, "ground_state": {"method": "r²SCAN+U", "program": "dft", "energy_above_hull_meV_per_atom": 56, "magnetic_order": "ferromagnetic"}, "notes_on_the_results": {"notes": ["The plasma frequency is 1.88 eV along c, 1.67 along b and 1.08 along a, with a root mean square of 1.58.", "The resistivity times λ is 59.1 × 10⁻¹⁶ Ω m² along c, 75.9 along b and 121 along a, with a harmonic mean of 78.2.", "The mean plasma frequency is 1.57 eV for the majority spin and 0.13 eV for the minority spin, which add in squares. In these sums the two spins have 0.08 and 0.01 states per eV and atom, with root-mean-square velocities of 3.62 and 0.85 × 10⁵ m/s. With one relaxation time, the current's spin polarisation is 99%, in favour of the majority spin.", "The remaining notes are on the crystal's structure and ground state.", "The crystal's relaxation began in space group Amm2 with 20 atoms in the primitive cell, and didn't keep that symmetry.", "Another structure of this formula, one built by analogy with a form of BaSr₃Co₄O₁₂, in space group Pnma, lies 53 meV per atom below the crystal.", "The crystal comes out as a metal with its U, which suits insulators: a U favours moments, and an order of charges or orbitals that would open a gap can be missed."]}, "run_times": {"this_property": ["r²SCAN+U single point with band energies, 3 runs (20 atoms, 448 k-points, spin-polarised): from 49 s (bands at 72 k-points) to 95 s (bands at 320 k-points) on 16 vCPUs (AMD EPYC), summing to 3.6 min.", "BoltzTraP2, band interpolation and Boltzmann transport, 2 runs (20 atoms): 4 s (8 bands, 72 irreducible k-points) and 5 s (10 bands, 161 irreducible k-points) on 4 vCPUs (AMD EPYC).", "Together these used 58 vCPU-minutes."]}}